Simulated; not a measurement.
{"film": "amorphous Ga–Zn oxide (Ga:Zn = 5:1)", "defect": "one added H", "method": "Plane-wave PAW DFT in VASP 6.6.1, with the potentials In_d, Ga_d_GW, Zn, O and H, at 450 eV, in a periodic amorphous cell of about 72 metal atoms, made self-consistent at the one k-point (¼, ¼, ¼). Each run begins with a rough one in PBEsol, which in a charged cell gives a BRMIX warning, as it starts from neutral atoms. Every run is a single point at a structure that r²SCAN relaxed in our DFT code, in a cell that a learned potential had quenched. A defect's structure is a minimum from a search about one site. It needn't be the lowest there, nor its charge the stable one. The cell has one defect for about 100 O, and a uniform background cancels any charge. Its O are matched to the perfect film's by the least movement, which also names any vacant site, and a distance from the defect is from the nearest of that site and its H. r²SCAN and LAK are meta-GGAs, and HSE06 is a screened hybrid. A quadrupole coupling, as NMR sees it, is C_Q = eQV_zz/h, where V_zz is the largest principal value in size of the electric field gradient at the nucleus, with the atoms at rest and no spin. η is that tensor's asymmetry, from 0 to 1, and near 1 the sign of C_Q means little. Q is 2.85783 for ²H, −25.58 for ¹⁷O, 772 for ¹¹⁵In, 107 for ⁷¹Ga and 122 for ⁶⁷Zn, in mb (Pyykkö, Mol. Phys. 116, 1328, 2018), the last good to 8%. The cores are frozen, so their polarisation is left out. The atoms described are any H, any hydroxyl's O, the nearest metal to any H on metal and, where electrons are trapped, the nearby metal or pair of metals whose spheres gain most s electrons in r²SCAN. Beside an H, those must also match the metals that hold the electrons in our DFT code. If that leaves no O or no metal, the most changed one is added, which is that within 4 Å whose 1s level the defect moves most, up or down. In, Ga and Zn count as bonded to O within 2.65, 2.35 and 2.5 Å, and to H within 2.45, 2.2 and 2.25, and H to O within 1.3.", "film's_making": "The film is modelled by 8 cubic, periodic and stoichiometric cells of 174 atoms, with no surface and no hydrogen of their own. A learned potential cooled each from a melt, at 10 K/ps from 1,900 to 700 K, at no pressure. r²SCAN relaxed the cells to zero pressure, though a cube keeps a shear stress of about 1 GPa, and aged them: it put a vacancy (neutral, and +2) or a proton at each O, or a hydride beside each metal atom, relaxed, undid that and relaxed again, and kept any form that was over 0.04 eV lower with no O–O or metal–metal bond. A wider search can still find lower ones. A sputtered or ALD film isn't made so, and its structure may differ.", "known_errors": "Against PySCF's r²SCAN with all electrons in 11 small molecules, the gradients at In, Ga and Zn were on average 10 to 12% too small with the usual potentials, and 2 to 4% with semicore ones, which free the next s and p shells. With either they were about 4% too small at O, and 3% too large at H. In four cells of amorphous InGaZnO₄, semicore potentials raised In's by 10%, Ga's by 9% and Zn's by 4%. No value here is corrected for that. In five defects' cells with the usual potentials, a cutoff of 600 eV or four k-points moved an element's in r²SCAN by under 1% on average. No larger cell was tried, and no second code has repeated a film.", "lab_check": "Against seven measured couplings of Zn, Ga and O in crystalline oxides and hydroxides, r²SCAN's median miss was 20%, which misses our bar of 15%, LAK's 20% and HSE06's 18%. r²SCAN's were 20 to 26% too small at three Ga, 43% at the one Zn, and up to 17% too large at three O. With semicore potentials, which we tried afterwards, its median miss was 18%. We found none at In or H, or in a film.", "series": "Quadrupole couplings: added H atoms in amorphous Ga–Zn oxide (Ga:Zn = 5:1)", "cell": {"name": "cell 4, site 147, from a search of the whole cell", "atoms_with_no_defect": "Ga60 Zn12 O102", "side_Å": 12.78, "film's_density_g/cm³": 5.2}, "charge": "−1", "hydrogen_is": "a hydroxyl", "atoms_within_4_Å_of_the_defect_or_described_below,_by_their_numbers_in_this_cell,_xyz_in_Å": "H 174: 0.00 0.00 0.00; O 149: -0.79 0.45 0.31; O 162: 0.69 -1.60 1.71; Zn 66: -0.80 0.13 2.32; Ga 26: -1.00 2.21 -0.44; O 147: 1.01 2.13 -0.80; Ga 7: 2.02 -0.28 1.48; Ga 9: 2.36 0.74 -0.79; Ga 0: -1.81 -1.55 -1.51; O 94: -0.52 -2.71 -0.78; O 74: 1.00 0.87 2.60; O 146: -2.43 0.21 -1.82; O 92: -0.38 -1.42 -2.93; Ga 43: 0.15 -3.20 0.92; O 156: 2.32 -0.07 -2.47; O 73: -3.09 -1.48 -0.06; O 158: -2.84 2.04 0.08; Ga 39: 0.81 -0.12 -3.52; Ga 17: -3.65 0.35 -0.28; O 110: -2.41 -1.03 2.59; O 141: -0.22 1.34 -3.42; Ga 52: 1.36 3.43 0.53; O 121: -0.45 3.65 0.68; Ga 35: 0.56 -2.96 -2.34; O 172: 2.29 -2.59 -1.78; O 140: -1.92 1.73 2.92", "about_this_form": ["Unlike most, this form came from a search of the whole cell, and its H lies within 3.5 Å of the site.", "Its H is bonded as at charge +1, and metals nearby trap the two further electrons. Except in Ga-rich films with no In, such forms nearly always lie over their site's form at +1 in HSE06, even with the Fermi level at the conduction edge.", "The film doesn't go back once this defect is undone, so its changes include a lasting rearrangement."], "nuclei": [{"nucleus": "²H of atom 174", "is": "a hydroxyl's H", "neighbours_(and_how_many_O_each_metal_has)": "nearest O at 0.963 and 2.45 Å; its O has Ga at 1.92 Å (5 O), Zn at 2.04 Å (5 O)", "C_Q_MHz": {"r²SCAN": 0.31, "LAK": 0.31, "HSE06": 0.312}, "η": {"r²SCAN": 0.04, "LAK": 0.04, "HSE06": 0.04}}, {"nucleus": "¹⁷O of atom 149", "is": "a hydroxyl's O", "neighbours_(and_how_many_O_each_metal_has)": "Ga at 1.92 Å (5 O), Zn at 2.04 Å (5 O); H at 0.963 Å", "from_the_defect_Å": 0.96, "in_the_perfect_film": "Ga at 1.78 Å (4 O), Ga at 1.83 Å (4 O), Zn at 2.01 Å (5 O)", "moved_from_there_Å": 3.51, "in_the_perfect_film_in_r²SCAN": {"C_Q_MHz": 4.38, "η": 0.72}, "C_Q_MHz": {"r²SCAN": -7.33, "LAK": -7.59, "HSE06": -7.35}, "η": {"r²SCAN": 0.83, "LAK": 0.76, "HSE06": 0.84}}, {"nucleus": "⁷¹Ga of atom 9", "is": "a metal with a share of the trapped electrons", "neighbours": "O at 1.86, 1.93 and 1.94 Å; nearest metal Ga at 2.51 Å", "from_the_defect_Å": 2.6, "in_the_perfect_film": "O at 1.81, 1.83, 1.88 and 1.90 Å; nearest metal Zn at 2.84 Å", "moved_from_there_Å": 0.47, "s_electrons_gained_in_r²SCAN": 0.09, "in_the_perfect_film_in_r²SCAN": {"C_Q_MHz": -19.1, "η": 0.44}, "C_Q_MHz": {"r²SCAN": -20.4, "LAK": -21.9, "HSE06": -21.4}, "η": {"r²SCAN": 0.94, "LAK": 0.88, "HSE06": 0.92}}, {"nucleus": "⁷¹Ga of atom 7", "is": "a metal with a share of the trapped electrons", "neighbours": "O at 1.88, 1.89 and 1.90 Å; nearest metal Ga at 2.51 Å", "from_the_defect_Å": 2.52, "in_the_perfect_film": "O at 1.78, 1.82, 1.83 and 1.85 Å; nearest metal Zn at 2.83 Å", "moved_from_there_Å": 0.45, "s_electrons_gained_in_r²SCAN": 0.08, "in_the_perfect_film_in_r²SCAN": {"C_Q_MHz": -13.0, "η": 0.74}, "C_Q_MHz": {"r²SCAN": -22.7, "LAK": -24.0, "HSE06": -23.7}, "η": {"r²SCAN": 0.22, "LAK": 0.21, "HSE06": 0.23}}], "other_atoms_within_4_Å": {"columns": "the atom (and its neighbours), its distance from the defect in Å, C_Q in MHz in the perfect film in r²SCAN, the same here in r²SCAN, LAK and HSE06, and η here in r²SCAN", "rows": ["O 162 (Ga2Zn2, was Ga2Zn) 2.45 4.18 -2.93 -2.71 -3.16 0.55", "Zn 66 (5 O, was 4 O) 2.45 45.1 -18.5 -19.0 -19.3 0.54", "Ga 26 (5 O, was 4 O) 2.47 18.2 15.1 15.1 15.4 0.42", "O 147 (Ga3) 2.49 5.49 3.76 3.60 3.89 0.23", "Ga 0 (5 O) 2.82 -14.7 -16.2 -16.3 -16.8 0.77", "O 94 (Ga3) 2.87 5.31 5.18 4.75 5.41 0.47", "O 74 (Ga2Zn) 2.92 4.68 5.13 4.78 5.31 0.33", "O 146 (Ga3) 3.04 3.99 4.80 4.57 4.95 0.64", "O 92 (Ga3) 3.28 4.22 4.45 4.18 4.63 0.53", "Ga 43 (5 O, was 4 O) 3.33 12.2 8.6 8.6 8.9 0.49", "O 156 (Ga3) 3.39 5.87 5.79 5.46 6.00 0.38", "O 73 (Ga3) 3.43 4.83 4.73 4.48 4.88 0.46", "O 158 (Ga3) 3.49 -4.80 4.30 4.00 4.47 0.61", "Ga 39 (4 O) 3.61 7.2 -9.7 -9.7 -10.1 0.82", "Ga 17 (5 O) 3.68 -11.4 -16.2 -16.2 -16.8 0.46", "O 110 (Ga2Zn) 3.68 5.75 6.33 6.01 6.45 0.15", "O 141 (Ga3) 3.68 6.06 5.68 5.33 5.86 0.48", "Ga 52 (4 O) 3.73 25.5 -20.9 -20.9 -21.7 0.84", "O 121 (Ga3) 3.74 5.52 5.53 5.21 5.73 0.30", "Ga 35 (5 O) 3.82 5.2 11.3 11.5 11.6 0.26", "O 172 (Ga3) 3.89 5.71 5.93 5.61 6.12 0.31", "O 140 (Ga2Zn) 3.90 5.30 5.35 5.04 5.50 0.46"]}, "run_times": ["r²SCAN ground state, with core levels and field gradients, in VASP, 2 runs (174 to 175 atoms): 523 to 527 s each on 16 vCPUs (AMD EPYC, Intel Xeon).", "LAK ground state, with core levels and field gradients, in VASP (175 atoms): 638 s on 16 vCPUs (AMD EPYC).", "HSE06 ground state, with core levels and field gradients, in VASP (175 atoms): 2,832 s on 16 vCPUs (Intel Xeon)."]}